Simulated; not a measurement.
{"formula": "Ge3Te2Se", "space_group": "P3m1", "property": "effective masses", "method": {"name": "r²SCAN+rVV10 without spin–orbit coupling or phonons, as the bare bands' conductivity masses, averaged over each edge's carriers at 300 K", "program": "The DFT code and BoltzTraP2 26.3.1", "known_error": "In our tests against HSE06 with spin–orbit coupling, r²SCAN's mean masses were 8% off for the electrons of 12 semiconductors and 13% off for the holes of nine, which were mostly too light."}, "notes": ["A carrier's mass is the harmonic mean over directions.", "The distance to the next band is the least at one k-point, among the states within 0.1 eV of the edge.", "Spin–orbit coupling on its heavy atoms can change the masses markedly.", "Coordinates of k are in the reciprocal axes of the conventional cell.", "The remaining notes are on the crystal's structure and ground state.", "Without spin–orbit coupling, a narrow gap in r²SCAN+rVV10 of a compound of Sb, Te, Hg or Tl can be too wide as well as too narrow.", "With spin–orbit coupling a gap in r²SCAN+rVV10 is usually too narrow, so it needn't be nearer the real one than the gap without."], "caution": "The crystal's structure or ground state is in some doubt; see the notes after the results.", "structure": {"cell": {"a": 4.093, "c": 10.597}, "sites": [["Ge", "1a", 0, 0, 0], ["Ge", "1b", "1/3", "2/3", 0.309], ["Ge", "1c", "2/3", "1/3", 0.6559], ["Te", "1a", 0, 0, 0.4506], ["Te", "1b", "1/3", "2/3", 0.797], ["Se", "1c", "2/3", "1/3", 0.1179]], "relaxed_in": "r²SCAN+rVV10", "starting_structure": "a calculated one from the Open Quantum Materials Database"}, "values": {"electron_mass_mₑ": 0.19, "electron_masses_by_direction_mₑ": {"in the ab plane": 0.33, "along c": 0.1}, "electron_density_of_states_mass_mₑ": 0.85, "effective_density_of_conduction_states_at_300_K_per_cm3": 2e+19, "conduction_bottom_at": "L", "distance_to_the_next_conduction_band_eV": 0.22, "hole_mass_mₑ": 0.3, "hole_masses_by_direction_mₑ": {"in the ab plane": 0.23, "along c": 0.72}, "hole_density_of_states_mass_mₑ": 1.2, "effective_density_of_valence_states_at_300_K_per_cm3": 3.2e+19, "valence_top_at": "near k = (0, 0.07, 0.13)", "distance_to_the_next_valence_band_eV": 0.39}, "ground_state": {"method": "r²SCAN+rVV10", "program": "dft", "energy_above_hull_meV_per_atom": 44, "magnetic_order": "none"}, "notes_on_the_results": {"notes": ["The remaining notes are on the crystal's structure and ground state.", "Learned potentials relaxed some other structures of this formula and put them higher, and DFT didn't calculate them, so one may still be lower."]}, "run_times": {"this_property": ["r²SCAN+rVV10 single point with band energies, 2 runs (6 atoms, 144 k-points): 13 s (bands at 1 k-point) and 21 s (bands at 50 k-points) on 4 vCPUs (AMD EPYC).", "r²SCAN+rVV10 single point with band energies, 5 runs (6 atoms, 144 k-points): from 12 s (bands at 263 k-points) to 19 s (bands at 320 k-points) on 16 vCPUs (AMD EPYC), summing to 75 s.", "BoltzTraP2, band interpolation and Boltzmann transport (6 atoms, 4 bands, 690 irreducible k-points): 35 s on 4 vCPUs (AMD EPYC).", "Together these used 25 vCPU-minutes."]}}